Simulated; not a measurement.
{"material": "amorphous Si₀.₈Zr₀.₂O₂ on Si", "family": "amorphous insulators on silicon, germanium and other cubic channels", "design": {"channel": "Si", "host": "Si", "guest": "Zr", "share": 0.2, "nitrogen": 0}, "what": "one periodic stack of amorphous Si₀.₈Zr₀.₂O₂ and Si(001), with two interfaces", "formula": "Zr8O96Si120", "method": "A stack is periodic, with two abrupt interfaces on Si(001), and has no native oxide, interlayer, hydrogen or fixed charge. The insulator has just enough extra anions to take the electrons of the faces' cut bonds. The insulator was melted and quenched between the faces by the learned potential PET-MAD, with every mass set to 25 u, under restraints that keep the channel whole, its back bonds free of anions, the anions apart and the film unpolarised. Then r²SCAN relaxed it for up to about eight steps at one k-point, with the channel's inner planes held, and lined up the two sides by the potentials at their atoms. The insulator's edges are medians over 6 cells of the glass alone, which PET-MAD quenched and r²SCAN relaxed. They are from PBE0 with 1/ε∞ of exact exchange, in one snapshot of PET-MAD's zero-point and 300 K vibrations. The channel's edges are HSE06's at r²SCAN's lattice, with the valence edge raised as spin–orbit coupling raises r²SCAN's. The code is our DFT code, but for the channel's lattice and spin–orbit shift and the glass's ε∞, which are VASP's.", "check_against_measurements": {"summary": "This method failed its check, against internal photoemission from one group on 12 channels and photoemission from seven groups on silicon. Between channels, a change in the insulator's conduction edge over the channel's valence edge was 0.68 eV off (root mean square), where 0.5 was allowed and predicting no change gives 0.70. A change of insulator was 0.69 eV off for electrons, against 0.64, and 0.87 for holes, against 0.92. Without silica, both were about twice as far off as predicting no change. Against internal photoemission, the conduction edges of insulators other than silica lay 0.5 eV too low on silicon, on average, and 0.5 eV too high on germanium. Barriers for holes were 0.7 eV too high on average, and Al₂O₃'s and HfO₂'s on silicon 0.9 to 2.3 eV too high. Nine of the alloy channels weren't compared, SiGe among them. The channel's gap, which the barrier for electrons subtracts, is unchecked, as are the density, the permittivity and the bonds.", "properties": {}}, "caveats": ["The potential feels no long-range field, and it sets where the ions near the interface end up, and so the interface's dipole. Melting eight pairs again in r²SCAN moved their mean barriers by up to 0.7 eV, and the standard errors leave that out.", "A stack has a gap if r²SCAN gives it over 0.3 eV at its one k-point. The others are averaged in, and the mean is unsound if they are the majority.", "By our own rule, a cell is partly crystallised if its cations' strongest Bragg peak is over half a perfect crystal's. Glassy ones have 0.15 to 0.4 of it, and some lie between.", "The hybrid's gaps of these glasses can miss those of real films by about 2 eV either way. Silica's is 9.9 eV against a measured 8.9 (Afanas'ev and Stesmans, 2000)."], "against_photoemission": "This very pair wasn't compared. In the check's SiO₂ on Si, the insulator's conduction edge over the channel's valence edge is 0.11 eV below the median of 3 series of measurements (whose values span 0.2 eV), and the barrier for holes is 1.13 eV above the median of 5 series of measurements (whose values span 0.5 eV). This design may miss by another amount.", "this_stack": {"electron_barrier_ev": 1.494, "hole_barrier_ev": 6.37, "r2scan_gap_at_one_k_point_ev": 0.109}, "mean_of_all_stacks": {"electron_barrier_ev": 2.382, "hole_barrier_ev": 5.482, "percent_with_a_gap": 80.0}, "partly_crystallised": false, "strongest_bragg_peak_of_the_cations": 0.201, "mean_atom_of_the_channel_faces": {"bonds_to_insulator_anions": 2.125, "bonds_to_insulator_cations": 0.062, "bonds_along_the_face": 0.0, "share_with_under_four_bonds": 0.0}, "largest_force_left_ev_angstrom": 0.26, "quench_ps": 13.8, "structure_from_learned_potential": {"lattice_angstrom": [[10.88, 0.0, 0.0], [0.0, 10.88, 0.0], [0.0, 0.0, 31.912]], "sites_fractional": [["Si", 0.9954, 0.9717, 0.4232], ["Si", 0.293, 0.2685, 0.4272], ["Si", 0.0136, 0.5148, 0.4229], ["Si", 0.2294, 0.713, 0.4253], ["Si", 0.5208, 0.0284, 0.418], ["Si", 0.7227, 0.2349, 0.4251], ["Si", 0.4876, 0.5048, 0.4298], ["Si", 0.7034, 0.7203, 0.4301], ["Si", 0.1287, 0.3652, 0.3869], ["Si", 0.3793, 0.1336, 0.3778], ["Si", 0.1336, 0.8653, 0.3824], ["Si", 0.3732, 0.6182, 0.3816], ["Si", 0.6173, 0.3792, 0.3842], ["Si", 0.8802, 0.1272, 0.387], ["Si", 0.6224, 0.8695, 0.3841], ["Si", 0.865, 0.6286, 0.3862], ["Si", 0.001, 0.2486, 0.3424], ["Si", 0.2505, 0.9997, 0.3407], ["Si", 0.9965, 0.7473, 0.3415], ["Si", 0.2459, 0.4938, 0.3411], ["Si", 0.505, 0.2566, 0.3382], ["Si", 0.7529, 0.9987, 0.343], ["Si", 0.4963, 0.7492, 0.3408], ["Si", 0.7486, 0.4992, 0.342], ["Si", 0.125, 0.125, 0.2983], ["Si", 0.375, 0.375, 0.2983], ["Si", 0.125, 0.625, 0.2983], ["Si", 0.375, 0.875, 0.2983], ["Si", 0.625, 0.125, 0.2983], ["Si", 0.875, 0.375, 0.2983], ["Si", 0.625, 0.625, 0.2983], ["Si", 0.875, 0.875, 0.2983], ["Si", 0.0, 0.0, 0.2557], ["Si", 0.25, 0.25, 0.2557], ["Si", 0.0, 0.5, 0.2557], ["Si", 0.25, 0.75, 0.2557], ["Si", 0.5, 0.0, 0.2557], ["Si", 0.75, 0.25, 0.2557], ["Si", 0.5, 0.5, 0.2557], ["Si", 0.75, 0.75, 0.2557], ["Si", 0.125, 0.375, 0.2131], ["Si", 0.375, 0.125, 0.2131], ["Si", 0.125, 0.875, 0.2131], ["Si", 0.375, 0.625, 0.2131], ["Si", 0.625, 0.375, 0.2131], ["Si", 0.875, 0.125, 0.2131], ["Si", 0.625, 0.875, 0.2131], ["Si", 0.875, 0.625, 0.2131], ["Si", 0.0, 0.25, 0.1705], ["Si", 0.25, 0.0, 0.1705], ["Si", 0.0, 0.75, 0.1705], ["Si", 0.25, 0.5, 0.1705], ["Si", 0.5, 0.25, 0.1705], ["Si", 0.75, 0.0, 0.1705], ["Si", 0.5, 0.75, 0.1705], ["Si", 0.75, 0.5, 0.1705], ["Si", 0.125, 0.125, 0.1278], ["Si", 0.375, 0.375, 0.1278], ["Si", 0.125, 0.625, 0.1278], ["Si", 0.375, 0.875, 0.1278], ["Si", 0.625, 0.125, 0.1278], ["Si", 0.875, 0.375, 0.1278], ["Si", 0.625, 0.625, 0.1278], ["Si", 0.875, 0.875, 0.1278], ["Si", 0.0041, 0.999, 0.0832], ["Si", 0.2488, 0.2496, 0.0825], ["Si", 0.0029, 0.5002, 0.0843], ["Si", 0.256, 0.7447, 0.0868], ["Si", 0.4973, 0.0092, 0.0846], ["Si", 0.7557, 0.2421, 0.0835], ["Si", 0.5006, 0.5035, 0.0862], ["Si", 0.757, 0.7459, 0.0849], ["Si", 0.1371, 0.389, 0.04], ["Si", 0.3767, 0.1312, 0.0364], ["Si", 0.1359, 0.8673, 0.0443], ["Si", 0.3765, 0.6239, 0.0419], ["Si", 0.6297, 0.3803, 0.0462], ["Si", 0.8879, 0.1226, 0.0366], ["Si", 0.6387, 0.8874, 0.0482], ["Si", 0.8838, 0.6262, 0.0392], ["Si", 0.9903, 0.2883, 0.9987], ["Si", 0.2754, 0.9654, 0.9983], ["Si", 0.0487, 0.7185, 0.9996], ["Si", 0.2676, 0.5108, 0.9884], ["Si", 0.4814, 0.3003, 0.0009], ["Si", 0.758, 0.9879, 0.9959], ["Si", 0.4973, 0.7768, 0.0111], ["Si", 0.7704, 0.4779, 0.0005], ["O", 0.765, 0.9594, 0.8835], ["O", 0.5605, 0.9167, 0.7192], ["O", 0.0193, 0.3818, 0.6369], ["O", 0.913, 0.3657, 0.5602], ["Si", 0.8966, 0.4413, 0.7536], ["O", 0.3034, 0.5692, 0.5412], ["Zr", 0.8723, 0.0716, 0.5764], ["O", 0.8717, 0.3746, 0.986], ["O", 0.0777, 0.1251, 0.7971], ["O", 0.1441, 0.6093, 0.988], ["Si", 0.5001, 0.1735, 0.7929], ["O", 0.205, 0.4027, 0.6915], ["O", 0.5536, 0.8597, 0.8972], ["O", 0.3854, 0.3804, 0.4371], ["Si", 0.9022, 0.4206, 0.8467], ["Zr", 0.4062, 0.9399, 0.9162], ["Si", 0.4852, 0.0429, 0.7106], ["O", 0.1164, 0.6785, 0.8649], ["Si", 0.3725, 0.6508, 0.504], ["O", 0.1318, 0.911, 0.6497], ["O", 0.8129, 0.8931, 0.9602], ["O", 0.6663, 0.0791, 0.9711], ["Si", 0.6381, 0.1147, 0.6319], ["O", 0.0848, 0.1895, 0.681], ["O", 0.5177, 0.5955, 0.9096], ["Si", 0.4569, 0.9004, 0.5436], ["O", 0.8259, 0.79, 0.7389], ["Si", 0.3696, 0.611, 0.9022], ["O", 0.9305, 0.7982, 0.8849], ["O", 0.9629, 0.4674, 0.4686], ["O", 0.9055, 0.776, 0.5177], ["O", 0.6951, 0.9911, 0.6092], ["Si", 0.0275, 0.3281, 0.5884], ["O", 0.957, 0.747, 0.6685], ["O", 0.9736, 0.3296, 0.8769], ["O", 0.7594, 0.3883, 0.8389], ["O", 0.6171, 0.5995, 0.4275], ["O", 0.5361, 0.086, 0.6649], ["O", 0.3571, 0.1743, 0.8041], ["O", 0.933, 0.5664, 0.7256], ["O", 0.3024, 0.1275, 0.608], ["Si", 0.2806, 0.4577, 0.5731], ["Zr", 0.2195, 0.0644, 0.6589], ["O", 0.5133, 0.152, 0.7412], ["O", 0.0296, 0.7925, 0.9567], ["Si", 0.6607, 0.4162, 0.8025], ["O", 0.4502, 0.7646, 0.5248], ["O", 0.0174, 0.1777, 0.5925], ["O", 0.1698, 0.1969, 0.8843], ["O", 0.7338, 0.7143, 0.9102], ["Si", 0.0747, 0.3423, 0.6817], ["O", 0.8486, 0.1348, 0.8335], ["Si", 0.9034, 0.701, 0.7119], ["O", 0.3734, 0.9732, 0.8559], ["O", 0.3885, 0.583, 0.7668], ["O", 0.9236, 0.9856, 0.6818], ["O", 0.5825, 0.7232, 0.9741], ["Si", 0.7638, 0.7226, 0.5238], ["Zr", 0.1361, 0.8215, 0.9059], ["O", 0.1496, 0.3879, 0.5677], ["O", 0.2769, 0.1815, 0.4713], ["O", 0.4099, 0.739, 0.6946], ["O", 0.4789, 0.1055, 0.9214], ["O", 0.7067, 0.5241, 0.9571], ["Si", 0.9739, 0.6808, 0.8551], ["Si", 0.593, 0.131, 0.541], ["Si", 0.5546, 0.7852, 0.6956], ["Si", 0.8447, 0.8194, 0.7911], ["O", 0.1136, 0.6212, 0.4329], ["O", 0.4696, 0.758, 0.8121], ["O", 0.8736, 0.8934, 0.4436], ["Si", 0.9365, 0.0871, 0.7966], ["O", 0.4573, 0.5567, 0.479], ["O", 0.5664, 0.3062, 0.7971], ["O", 0.2792, 0.7263, 0.4737], ["O", 0.9342, 0.7089, 0.8063], ["O", 0.2957, 0.5307, 0.9365], ["Si", 0.378, 0.0928, 0.4928], ["O", 0.7149, 0.8237, 0.8112], ["O", 0.9303, 0.9136, 0.6041], ["O", 0.5662, 0.2928, 0.9583], ["O", 0.9064, 0.555, 0.8668], ["O", 0.7614, 0.5751, 0.526], ["O", 0.7284, 0.177, 0.5502], ["Si", 0.8139, 0.1007, 0.8814], ["Si", 0.3996, 0.2383, 0.6047], ["Si", 0.4492, 0.6153, 0.7228], ["O", 0.9398, 0.1123, 0.9082], ["O", 0.6976, 0.7637, 0.4805], ["O", 0.9265, 0.9408, 0.7901], ["Si", 0.4512, 0.6127, 0.8135], ["O", 0.4861, 0.1871, 0.5123], ["Zr", 0.8901, 0.1547, 0.6967], ["O", 0.3396, 0.0238, 0.7006], ["O", 0.0617, 0.9588, 0.4719], ["O", 0.4038, 0.8794, 0.9878], ["O", 0.7594, 0.1832, 0.6488], ["Si", 0.3303, 0.4325, 0.6642], ["O", 0.8856, 0.0113, 0.5211], ["O", 0.542, 0.1759, 0.5937], ["O", 0.1283, 0.9485, 0.864], ["O", 0.2301, 0.9676, 0.9491], ["O", 0.3692, 0.3913, 0.9913], ["O", 0.3641, 0.5701, 0.8522], ["O", 0.437, 0.9961, 0.4597], ["O", 0.3457, 0.9958, 0.5315], ["O", 0.5825, 0.9837, 0.5334], ["Zr", 0.5598, 0.8969, 0.8371], ["O", 0.8624, 0.1426, 0.7542], ["Si", 0.9851, 0.888, 0.6494], ["O", 0.3804, 0.3434, 0.5698], ["Si", 0.6049, 0.1667, 0.9358], ["O", 0.58, 0.066, 0.8134], ["O", 0.6316, 0.7911, 0.6512], ["O", 0.4847, 0.8761, 0.5937], ["Si", 0.0401, 0.2252, 0.906], ["O", 0.3943, 0.302, 0.6506], ["O", 0.9588, 0.3474, 0.7159], ["O", 0.7504, 0.4281, 0.7584], ["O", 0.3193, 0.7541, 0.9086], ["O", 0.5844, 0.5403, 0.8107], ["Si", 0.633, 0.6383, 0.9369], ["Si", 0.8079, 0.8415, 0.9124], ["O", 0.4298, 0.4991, 0.6921], ["Zr", 0.8364, 0.4202, 0.5072], ["O", 0.756, 0.3001, 0.4701], ["Si", 0.629, 0.8495, 0.6045], ["O", 0.2912, 0.5048, 0.6218], ["O", 0.5965, 0.6622, 0.722], ["O", 0.705, 0.1882, 0.8986], ["O", 0.6282, 0.1211, 0.4359], ["Si", 0.9334, 0.9011, 0.4913], ["O", 0.7027, 0.7786, 0.5678], ["Zr", 0.2227, 0.0882, 0.8387], ["O", 0.0605, 0.2618, 0.9544], ["O", 0.9634, 0.4257, 0.7977]]}, "structure_after_r2scan": {"lattice_angstrom": [[10.88, 0.0, 0.0], [0.0, 10.88, 0.0], [0.0, 0.0, 31.912]], "sites_fractional": [["Si", 0.9891, 0.9713, 0.4249], ["Si", 0.2899, 0.2647, 0.4253], ["Si", 0.0138, 0.5122, 0.4234], ["Si", 0.2231, 0.7126, 0.4237], ["Si", 0.5209, 0.0274, 0.4186], ["Si", 0.7189, 0.2327, 0.4247], ["Si", 0.4845, 0.4971, 0.4293], ["Si", 0.7003, 0.7108, 0.432], ["Si", 0.1275, 0.3644, 0.3867], ["Si", 0.3794, 0.1293, 0.3774], ["Si", 0.1265, 0.8663, 0.3832], ["Si", 0.3715, 0.6175, 0.3823], ["Si", 0.6141, 0.3755, 0.384], ["Si", 0.8788, 0.1272, 0.388], ["Si", 0.6216, 0.8649, 0.3865], ["Si", 0.8635, 0.6244, 0.3874], ["Si", 0.9998, 0.2477, 0.3422], ["Si", 0.2479, 0.9974, 0.3406], ["Si", 0.9936, 0.7448, 0.3417], ["Si", 0.2459, 0.4936, 0.3409], ["Si", 0.5031, 0.254, 0.3377], ["Si", 0.7512, 0.996, 0.3438], ["Si", 0.4958, 0.7483, 0.3412], ["Si", 0.7465, 0.4972, 0.3421], ["Si", 0.125, 0.125, 0.2983], ["Si", 0.375, 0.375, 0.2983], ["Si", 0.125, 0.625, 0.2983], ["Si", 0.375, 0.875, 0.2983], ["Si", 0.625, 0.125, 0.2983], ["Si", 0.875, 0.375, 0.2983], ["Si", 0.625, 0.625, 0.2983], ["Si", 0.875, 0.875, 0.2983], ["Si", 0.0, 0.0, 0.2557], ["Si", 0.25, 0.25, 0.2557], ["Si", 0.0, 0.5, 0.2557], ["Si", 0.25, 0.75, 0.2557], ["Si", 0.5, 0.0, 0.2557], ["Si", 0.75, 0.25, 0.2557], ["Si", 0.5, 0.5, 0.2557], ["Si", 0.75, 0.75, 0.2557], ["Si", 0.125, 0.375, 0.2131], ["Si", 0.375, 0.125, 0.2131], ["Si", 0.125, 0.875, 0.2131], ["Si", 0.375, 0.625, 0.2131], ["Si", 0.625, 0.375, 0.2131], ["Si", 0.875, 0.125, 0.2131], ["Si", 0.625, 0.875, 0.2131], ["Si", 0.875, 0.625, 0.2131], ["Si", 0.0, 0.25, 0.1705], ["Si", 0.25, 0.0, 0.1705], ["Si", 0.0, 0.75, 0.1705], ["Si", 0.25, 0.5, 0.1705], ["Si", 0.5, 0.25, 0.1705], ["Si", 0.75, 0.0, 0.1705], ["Si", 0.5, 0.75, 0.1705], ["Si", 0.75, 0.5, 0.1705], ["Si", 0.125, 0.125, 0.1278], ["Si", 0.375, 0.375, 0.1278], ["Si", 0.125, 0.625, 0.1278], ["Si", 0.375, 0.875, 0.1278], ["Si", 0.625, 0.125, 0.1278], ["Si", 0.875, 0.375, 0.1278], ["Si", 0.625, 0.625, 0.1278], ["Si", 0.875, 0.875, 0.1278], ["Si", 0.0027, 0.0003, 0.0844], ["Si", 0.245, 0.252, 0.0827], ["Si", 0.9991, 0.5031, 0.0847], ["Si", 0.2532, 0.7475, 0.0865], ["Si", 0.4944, 0.0096, 0.0845], ["Si", 0.754, 0.2425, 0.0842], ["Si", 0.4989, 0.503, 0.0866], ["Si", 0.7532, 0.7504, 0.0852], ["Si", 0.129, 0.3897, 0.0402], ["Si", 0.3682, 0.13, 0.0367], ["Si", 0.1273, 0.8686, 0.0443], ["Si", 0.3732, 0.6227, 0.0425], ["Si", 0.6221, 0.374, 0.0469], ["Si", 0.888, 0.1242, 0.0382], ["Si", 0.6333, 0.8879, 0.0468], ["Si", 0.8777, 0.6299, 0.0402], ["Si", 0.9757, 0.2952, 0.0], ["Si", 0.2621, 0.9686, 0.9984], ["Si", 0.0414, 0.7192, 0.0001], ["Si", 0.2574, 0.5079, 0.9919], ["Si", 0.4714, 0.2956, 0.0019], ["Si", 0.7584, 0.9942, 0.9981], ["Si", 0.4879, 0.7773, 0.0115], ["Si", 0.757, 0.4838, 0.0049], ["O", 0.7485, 0.9608, 0.8868], ["O", 0.5098, 0.9178, 0.7107], ["O", 0.0056, 0.3905, 0.6326], ["O", 0.9116, 0.3204, 0.557], ["Si", 0.8754, 0.4551, 0.7499], ["O", 0.2931, 0.5821, 0.5399], ["Zr", 0.8658, 0.113, 0.5734], ["O", 0.8564, 0.3818, 0.9882], ["O", 0.0629, 0.126, 0.8012], ["O", 0.1398, 0.6135, 0.9883], ["Si", 0.4681, 0.1749, 0.7924], ["O", 0.1812, 0.4208, 0.6893], ["O", 0.5405, 0.8346, 0.886], ["O", 0.3853, 0.3713, 0.4386], ["Si", 0.8818, 0.4265, 0.8429], ["Zr", 0.4109, 0.9059, 0.9203], ["Si", 0.4509, 0.0545, 0.7039], ["O", 0.0959, 0.6844, 0.8612], ["Si", 0.3669, 0.6522, 0.5006], ["O", 0.1056, 0.9232, 0.6407], ["O", 0.803, 0.894, 0.9621], ["O", 0.6899, 0.1063, 0.9739], ["Si", 0.6263, 0.1153, 0.6329], ["O", 0.0677, 0.2025, 0.6799], ["O", 0.5052, 0.5822, 0.9095], ["Si", 0.4396, 0.8942, 0.5409], ["O", 0.8019, 0.8003, 0.7359], ["Si", 0.3555, 0.5938, 0.9034], ["O", 0.9132, 0.8, 0.8853], ["O", 0.9639, 0.4628, 0.4701], ["O", 0.8933, 0.7957, 0.524], ["O", 0.6515, 0.9793, 0.616], ["Si", 0.0322, 0.3253, 0.5869], ["O", 0.9259, 0.7631, 0.6632], ["O", 0.9542, 0.3362, 0.8733], ["O", 0.7405, 0.3872, 0.8339], ["O", 0.621, 0.5848, 0.4329], ["O", 0.5553, 0.128, 0.676], ["O", 0.3403, 0.1932, 0.8158], ["O", 0.9084, 0.5824, 0.7223], ["O", 0.2873, 0.1365, 0.593], ["Si", 0.2756, 0.4702, 0.5711], ["Zr", 0.1853, 0.0847, 0.6418], ["O", 0.4293, 0.1352, 0.7439], ["O", 0.0196, 0.7895, 0.9559], ["Si", 0.6402, 0.4125, 0.7977], ["O", 0.4512, 0.7605, 0.5212], ["O", 0.0424, 0.1773, 0.597], ["O", 0.1487, 0.204, 0.8872], ["O", 0.7216, 0.7139, 0.9132], ["Si", 0.0542, 0.3536, 0.679], ["O", 0.8272, 0.1307, 0.8328], ["Si", 0.8778, 0.7155, 0.7071], ["O", 0.3537, 0.9667, 0.8619], ["O", 0.3603, 0.5592, 0.766], ["O", 0.9138, 0.9924, 0.6848], ["O", 0.5432, 0.7463, 0.9647], ["Si", 0.7592, 0.7237, 0.5273], ["Zr", 0.1251, 0.8194, 0.9057], ["O", 0.1451, 0.396, 0.5651], ["O", 0.2622, 0.1757, 0.469], ["O", 0.3686, 0.7213, 0.6949], ["O", 0.494, 0.061, 0.9308], ["O", 0.6793, 0.5375, 0.965], ["Si", 0.952, 0.6877, 0.8532], ["Si", 0.5722, 0.127, 0.5412], ["Si", 0.5098, 0.7787, 0.6931], ["Si", 0.818, 0.8297, 0.7883], ["O", 0.112, 0.6182, 0.436], ["O", 0.4325, 0.7448, 0.8066], ["O", 0.8633, 0.9011, 0.4468], ["Si", 0.9217, 0.0917, 0.7964], ["O", 0.4464, 0.5493, 0.4786], ["O", 0.5527, 0.2988, 0.787], ["O", 0.2772, 0.7336, 0.4715], ["O", 0.904, 0.719, 0.8054], ["O", 0.2834, 0.5161, 0.9384], ["Si", 0.36, 0.0853, 0.4909], ["O", 0.6854, 0.8385, 0.8063], ["O", 0.894, 0.9531, 0.6043], ["O", 0.5372, 0.283, 0.9557], ["O", 0.884, 0.5601, 0.8637], ["O", 0.7781, 0.5765, 0.532], ["O", 0.7038, 0.1822, 0.5492], ["Si", 0.7934, 0.1016, 0.8811], ["Si", 0.3838, 0.2445, 0.5993], ["Si", 0.4207, 0.6021, 0.7228], ["O", 0.9172, 0.1242, 0.9081], ["O", 0.6959, 0.7543, 0.4828], ["O", 0.9056, 0.9474, 0.7865], ["Si", 0.423, 0.5988, 0.8121], ["O", 0.4599, 0.181, 0.5151], ["Zr", 0.8756, 0.1626, 0.6955], ["O", 0.3245, 0.0438, 0.6774], ["O", 0.055, 0.9592, 0.4742], ["O", 0.3869, 0.8785, 0.9923], ["O", 0.7619, 0.1771, 0.6381], ["Si", 0.3086, 0.4341, 0.6619], ["O", 0.8815, 0.0333, 0.5211], ["O", 0.5248, 0.1753, 0.596], ["O", 0.104, 0.9524, 0.8664], ["O", 0.2269, 0.9596, 0.9476], ["O", 0.3621, 0.3908, 0.9953], ["O", 0.3457, 0.5558, 0.853], ["O", 0.4335, 0.9945, 0.4597], ["O", 0.3255, 0.983, 0.5276], ["O", 0.5663, 0.9802, 0.5357], ["Zr", 0.5183, 0.8915, 0.8301], ["O", 0.8586, 0.1587, 0.754], ["Si", 0.9591, 0.9065, 0.6461], ["O", 0.3817, 0.362, 0.5687], ["Si", 0.5995, 0.1601, 0.9381], ["O", 0.5501, 0.0645, 0.8096], ["O", 0.5896, 0.7708, 0.6497], ["O", 0.4546, 0.8649, 0.5912], ["Si", 0.0162, 0.2368, 0.9059], ["O", 0.3505, 0.2961, 0.6464], ["O", 0.9372, 0.3638, 0.7119], ["O", 0.7294, 0.438, 0.7545], ["O", 0.3053, 0.7367, 0.9093], ["O", 0.5587, 0.5315, 0.809], ["Si", 0.6132, 0.6415, 0.9373], ["Si", 0.7944, 0.8425, 0.9142], ["O", 0.4152, 0.4849, 0.6911], ["Zr", 0.8342, 0.418, 0.5064], ["O", 0.7517, 0.3038, 0.4696], ["Si", 0.5978, 0.8412, 0.6047], ["O", 0.2801, 0.5144, 0.6203], ["O", 0.5607, 0.6652, 0.723], ["O", 0.6813, 0.1882, 0.8964], ["O", 0.6241, 0.1217, 0.4393], ["Si", 0.9231, 0.9134, 0.494], ["O", 0.6843, 0.7734, 0.5702], ["Zr", 0.2042, 0.0905, 0.8445], ["O", 0.0378, 0.2772, 0.9537], ["O", 0.9427, 0.4375, 0.794]]}, "definitions": "The barrier for holes is the channel's valence edge less the insulator's, and that for electrons is the insulator's conduction edge less the channel's. By our own rule, the glass's valence edge passes over one filled level for every 20 anions, which in oxides usually puts it 0.2 to 0.7 eV under the highest, and with nitrogen can put it further. Its conduction edge passes over up to as many empty levels that are spread over fewer than ten atoms.", "run_times": ["r²SCAN and HSE06 on the channel's crystal in our DFT code (8 atoms): 26 s on 16 vCPUs (Intel Xeon).", "melt, quench and vibrations of the glass with PET-MAD, 6 runs (105 atoms): 2,096 to 2,919 s each on 4 vCPUs (AMD EPYC).", "r²SCAN relaxation of the glass in our DFT code, 6 runs (105 atoms): 147 to 298 s each on 16 vCPUs (AMD EPYC, Intel Xeon).", "levels of the glass in our DFT code, once with HSE06 and twice with dielectric-dependent PBE0, 6 runs (105 atoms): 172 to 448 s each on 16 vCPUs (AMD EPYC, Intel Xeon).", "melt and quench of the insulator on the channel with PET-MAD, 10 runs (224 atoms): 577 to 1,143 s each on 16 vCPUs (AMD EPYC, Intel Xeon).", "r²SCAN relaxation of the stack in our DFT code, 10 runs (224 atoms): 92 to 252 s each on 16 vCPUs (AMD EPYC, Intel Xeon)."]}